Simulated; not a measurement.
{"formula": "Tb5Rh4Ge10", "space_group": "P4/mbm", "property": "Bader charges", "method": {"name": "r²SCAN, with Bader's analysis of the density", "program": "our DFT code", "known_error": "In our tests on ten compounds of lanthanides with 4f in the core, our DFT code's charge on the lanthanide was 0.03 to 0.08 e higher than VASP's, and no other element's differed by more."}, "notes": ["Sites are numbered by element in the order of the structure's list, and are given only where an element's atoms differ by 0.05 e or more.", "A Bader charge is not an oxidation state: in a salt it's usually smaller, and in an alloy it also counts how the atoms share the space.", "Our own script averages the atoms' charges, and gives any maximum of the density on a bond between two like atoms of a non-metal or metalloid to those atoms.", "Electrons between the atoms, as in an electride, count as an atom's unless the density has a maximum there.", "The remaining notes are on the crystal's structure and ground state.", "Tb is calculated as trivalent, with its 4f electrons held in the core, so their moment and levels are left out. Its PAW file is pslibrary's, regenerated with an added f projector that was set by agreement with VASP."], "values": {"mean_charges_e": {"Tb": 1.59, "Rh": -0.97, "Ge": -0.41}, "charges_of_unlike_sites_e": {"Tb1": 1.59, "Tb2": 1.64, "Tb3": 1.55, "Ge1": -0.8, "Ge2": -0.4, "Ge3": -0.21}, "mean_basin_volumes_Å3": {"Tb": 17.0, "Rh": 19.7, "Ge": 19.8}}, "structure": {"cell": {"a": 12.988, "c": 4.297}, "sites": [["Tb", "2a", 0, 0, 0], ["Tb", "4h", 0.1127, 0.6127, 0.5], ["Tb", "4h", 0.325, 0.825, 0.5], ["Rh", "8i", 0.0217, 0.2447, 0], ["Ge", "4g", 0.4329, 0.9329, 0], ["Ge", "8i", 0.1612, 0.7989, 0], ["Ge", "8j", 0.0019, 0.1591, 0.5]], "relaxed_in": "r²SCAN", "starting_structure": "a calculated one from the Materials Project"}, "ground_state": {"method": "r²SCAN", "program": "our DFT code", "energy_above_hull_meV_per_atom": 4, "magnetic_order_without_4f_moments": "none"}, "run_times": {"this_property": ["Our DFT code, r²SCAN single point with Bader charges (38 atoms, 126 k-points): 1.8 min on 16 vCPUs (Intel Xeon)."]}}